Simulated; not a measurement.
{"formula": "Cs3CeF7", "space_group": "Cm", "property": "electric field gradients and quadrupole couplings", "method": {"name": "r²SCAN", "program": "dft", "known_error": "In our tests on 74 crystals, 83 quadrupole couplings of various elements lay typically 10% from the measured ones, and within 25% four times in five, though small ones can be far off."}, "notes": ["The gradients are for atoms at rest. Vzz is the tensor's principal value of largest size. A coupling is the size of eQVzz/h, for the isotope's tabulated quadrupole moment Q (Stone, IAEA, INDC(NDS)-0833, 2021). A site's number counts its element's sites in the structure's order.", "Spin–orbit coupling is left out, which can move the gradients at and beside Ce. In our tests it moved some heavy elements' by next to nothing, and Bi's in Bi₂Se₃ by over half.", "The remaining notes are on the crystal's structure and ground state.", "The gap of a halide in r²SCAN is typically 25 to 35% too narrow, by our tests."], "values": {"sites": {"Cs1": {"Vzz_1e21_V_per_m2": 12.9, "asymmetry": 0.13, "Vzz_axis": "at 80° to its shortest bond (to F)", "isotope": "133Cs", "quadrupole_coupling_size_MHz": 1.07, "highest_NQR_line_MHz": 0.23}, "Cs2": {"Vzz_1e21_V_per_m2": 10.4, "asymmetry": 0.8, "Vzz_axis": "at 63° to its shortest bond (to F)", "isotope": "133Cs", "quadrupole_coupling_size_MHz": 0.866, "highest_NQR_line_MHz": 0.173}, "Ce": {"Vzz_1e21_V_per_m2": 0.52, "asymmetry": 0.61}, "F1": {"Vzz_1e21_V_per_m2": 3.38, "asymmetry": 0.21}, "F2": {"Vzz_1e21_V_per_m2": 3.34, "asymmetry": 0.48}, "F3": {"Vzz_1e21_V_per_m2": 2.79, "asymmetry": 0.64}, "F4": {"Vzz_1e21_V_per_m2": 2.79, "asymmetry": 0.55}, "F5": {"Vzz_1e21_V_per_m2": 3.24, "asymmetry": 0.62}}}, "structure": {"cell": {"a": 9.402, "b": 8.981, "c": 7.652, "beta": 124.15}, "sites": [["Cs", "2a", 0, 0, 0], ["Cs", "4b", 0.0014, 0.2617, 0.5033], ["Ce", "2a", 0.4557, 0, 0.9708], ["F", "2a", 0.1654, 0, 0.7668], ["F", "2a", 0.3701, 0, 0.19], ["F", "2a", 0.6251, 0, 0.8534], ["F", "4b", 0.1266, 0.3298, 0.2068], ["F", "4b", 0.3753, 0.2074, 0.7766]], "relaxed_in": "r²SCAN", "starting_structure": "a guess, made by putting other elements into another crystal's structure, and relaxing or resizing it with learned potentials"}, "ground_state": {"method": "r²SCAN", "program": "dft", "energy_above_hull_meV_per_atom": 0, "magnetic_order": "none"}, "run_times": {"this_property": ["r²SCAN single point with electric field gradients (11 atoms, 147 k-points): 56 s on 4 vCPUs (Intel Xeon)."]}}